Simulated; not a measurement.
{"film": "amorphous InGaZnO₄", "defect": "an oxygen vacancy", "method": "Plane-wave PAW DFT in VASP 6.6.1, with the potentials In_d, Ga_d_GW, Zn, O and H, at 450 eV, in a periodic amorphous cell of about 72 metal atoms, made self-consistent at the one k-point (¼, ¼, ¼). Each run begins with a rough one in PBEsol, which in a charged cell gives a BRMIX warning, as it starts from neutral atoms. Every run is a single point at a structure that r²SCAN relaxed in our DFT code, in a cell that a learned potential had quenched. A defect's structure is a minimum from a search about one site. It needn't be the lowest there, nor its charge the stable one. The cell has one defect for about 100 O, and a uniform background cancels any charge. Its O are matched to the perfect film's by the least movement, which also names any vacant site, and a distance from the defect is from the nearest of that site and its H. r²SCAN and LAK are meta-GGAs, and HSE06 is a screened hybrid. A hyperfine coupling, as ESR or ENDOR sees it, is between the cell's one unpaired electron and a nucleus, with the atoms at rest, scalar relativity and no spin–orbit coupling. It has an isotropic (Fermi contact) part and a dipolar one, and its principal values include both. The core's polarisation is included for O, and left out for the metals. The nuclear g-factors are 5.586 for ¹H, −0.758 for ¹⁷O, 1.231 for ¹¹⁵In, 1.344 for ⁶⁹Ga and 0.350 for ⁶⁷Zn, from PySCF's table. An atom's spin is that within its own sphere, so the atoms' spins add up to less than one, and H's small sphere holds only about 37% of a neutral H atom's. The spread is the share of the atoms over which the spin lies, by the participation ratio of their spins' sizes. The pattern's standard deviation is that in field of all the ESR lines together, resolved splittings included, from the couplings of all the cell's In, Ga and H, taken as those isotopes, over all directions, at a g of 2 and in a much greater field. It isn't one line's width, and where one nucleus gives most of it, ESR may see separate lines. In, Ga and Zn count as bonded to O within 2.65, 2.35 and 2.5 Å, and to H within 2.45, 2.2 and 2.25, and H to O within 1.3.", "film's_making": "The film is modelled by 8 cubic, periodic and stoichiometric cells of 168 atoms, with no surface and no hydrogen of their own. A learned potential cooled each from a melt, at 10 K/ps from 1,900 to 700 K, at no pressure. r²SCAN relaxed the cells to zero pressure, though a cube keeps a shear stress of about 1 GPa, and aged them: it put a vacancy (neutral, and +2) or a proton at each O, or a hydride beside each metal atom, relaxed, undid that and relaxed again, and kept any form that was over 0.04 eV lower with no O–O or metal–metal bond. A wider search can still find lower ones. A sputtered or ALD film isn't made so, and its structure may differ.", "known_errors": "Such a form is almost never the stable one, and many sites have none. Of about 2,100, 99% lay over the mean of the two neighbouring charges in HSE06, and a neutral H atom by 1.7 to 3.2 eV. In eight small radicals in r²SCAN, each element's largest principal values were on average within 3% of those of PySCF with all electrons. In another, whose spin lies in a p orbital of O, r²SCAN's isotropic part there was 50% too large, and HSE06's 4%. At a Zn with spin in its d shell, the core's term that is left out can exceed the isotropic coupling. In six defects' cells in r²SCAN, four k-points moved the largest isotropic coupling by at most 3%, though in three the gap closed, so a larger cell, which wasn't tried, might not hold the electron so. LAK's and HSE06's values are at r²SCAN's structure, and would differ at their own. No second code has repeated a film.", "lab_check": "Against the largest principal values at ten nuclei, of interstitial Zn in ZnSe, H in CaF₂, muonium in MgO and the radicals ZnH, GaO and InO, HSE06's median miss was 5%, with eight within 30%, which passes our bars of 15% and three quarters. r²SCAN's was 5%, and LAK's 6%. But the only Ga and In among them, in GaO and InO, were 46 and 68% too small in HSE06, 30 and 44% in r²SCAN, and 10 and 12% in LAK. We found no measured coupling of a vacancy, or in a film.", "series": "Hyperfine couplings: oxygen vacancies in amorphous InGaZnO₄", "cell": {"name": "cell 8, site 160, from a later search", "atoms_with_no_defect": "In24 Ga24 Zn24 O96", "side_Å": 12.92, "film's_density_g/cm³": 5.84}, "charge": "+1", "metals_about_the_vacant_site_in_the_perfect_film": "InZn3", "atoms_within_4_Å_of_the_defect_or_described_below,_by_their_numbers_in_this_cell,_xyz_in_Å": "the vacant site: 0.00 0.00 0.00; O 103: -0.81 1.22 -0.65; Zn 50: -1.80 0.13 0.68; Zn 58: 0.14 0.24 -2.00; In 9: 0.31 -1.99 0.93; Zn 53: 0.55 2.36 -0.06; O 77: -1.88 -2.05 0.73; O 141: 1.18 -2.53 -1.01; O 105: 1.64 1.92 1.66; O 164: 1.96 -0.07 -2.42; O 92: -1.78 0.98 2.40; O 107: 0.32 -1.20 2.97; Ga 42: 2.65 -1.49 -1.44; O 82: 3.49 -0.36 -0.20; O 130: -1.28 -2.23 -2.45; O 159: -3.53 0.55 0.07; O 135: -1.15 0.27 -3.42; O 149: 2.15 2.75 -1.14; Ga 47: -0.74 0.16 3.65; Zn 60: -2.59 -2.49 -1.08; Zn 54: 2.21 0.81 3.17; In 6: 1.73 -2.37 4.03; Ga 38: -3.02 -2.85 1.99", "about_this_form": ["In r²SCAN this form's highest filled level lies over the conduction edge or within 0.6 eV of it, so in a larger cell the band may take its electrons."], "electrons": "one more than O²⁻, OH⁻, H⁻ and H₂ need", "spin's_spread": {"r²SCAN": 0.052, "LAK": 0.046, "HSE06": 0.036}, "atom_with_the_most_spin_in_its_sphere": {"r²SCAN": "In 9", "LAK": "In 9", "HSE06": "In 9"}, "nuclei,_which_are_any_H_and_the_atoms_with_the_most_spin_or_contact_density": [{"nucleus": "¹¹⁵In of atom 9", "neighbours": "O at 2.06, 2.19, 2.20 and 2.20 Å; nearest metal Zn at 3.00 Å", "from_the_defect_Å": 2.22, "in_the_perfect_film": "O at 2.09, 2.10, 2.22, 2.22, 2.24 and 2.51 Å; nearest metal Ga at 2.96 Å", "moved_from_there_Å": 0.41, "spin_in_s,_p_and_d": {"r²SCAN": "0.145 0.046 0.001", "LAK": "0.159 0.053 -0.002", "HSE06": "0.180 0.048 0.004"}, "isotropic_coupling_MHz": {"r²SCAN": 4627, "LAK": 4790, "HSE06": 5236}, "principal_values_MHz": {"r²SCAN": [4578, 4580, 4721], "LAK": [4732, 4737, 4903], "HSE06": [5181, 5184, 5344]}}, {"nucleus": "¹⁷O of atom 141", "neighbours_(and_how_many_O_each_metal_has)": "Ga at 1.85 Å (4 O), Ga at 1.90 Å (4 O), In at 2.20 Å (4 O)", "from_the_defect_Å": 2.97, "in_the_perfect_film": "Ga at 1.83 Å (4 O), Ga at 1.85 Å (4 O), In at 2.24 Å (6 O)", "moved_from_there_Å": 0.18, "spin_in_s,_p_and_d": {"r²SCAN": "0.011 0.051 0.000", "LAK": "0.012 0.057 0.000", "HSE06": "0.013 0.055 0.000"}, "isotropic_coupling_MHz": {"r²SCAN": -105, "LAK": -110, "HSE06": -119}, "principal_values_MHz": {"r²SCAN": [-95, -95, -125], "LAK": [-100, -100, -130], "HSE06": [-107, -108, -141]}}, {"nucleus": "¹⁷O of atom 107", "neighbours_(and_how_many_O_each_metal_has)": "Ga at 1.85 Å (4 O), In at 2.12 Å (5 O), In at 2.19 Å (4 O)", "from_the_defect_Å": 3.22, "in_the_perfect_film": "Ga at 1.85 Å (4 O), In at 2.12 Å (5 O), In at 2.22 Å (6 O)", "moved_from_there_Å": 0.09, "spin_in_s,_p_and_d": {"r²SCAN": "0.011 0.037 0.000", "LAK": "0.011 0.042 0.000", "HSE06": "0.013 0.039 0.000"}, "isotropic_coupling_MHz": {"r²SCAN": -101, "LAK": -102, "HSE06": -113}, "principal_values_MHz": {"r²SCAN": [-94, -94, -116], "LAK": [-94, -95, -117], "HSE06": [-105, -105, -129]}}, {"nucleus": "⁶⁷Zn of atom 50", "neighbours": "O at 1.88, 1.92, 1.98 and 2.18 Å; nearest metal In at 3.00 Å", "from_the_defect_Å": 1.92, "in_the_perfect_film": "O at 1.87, 1.92, 1.94 and 2.13 Å; nearest metal Zn at 3.05 Å", "moved_from_there_Å": 0.1, "spin_in_s,_p_and_d": {"r²SCAN": "0.007 0.005 0.003", "LAK": "0.007 0.005 0.003", "HSE06": "0.008 0.006 0.003"}, "isotropic_coupling_MHz": {"r²SCAN": 33.3, "LAK": 29.7, "HSE06": 34.6}, "principal_values_MHz": {"r²SCAN": [31.7, 31.9, 36.3], "LAK": [27.9, 28.1, 33.0], "HSE06": [32.8, 33.0, 37.9]}}, {"nucleus": "⁶⁹Ga of atom 38", "neighbours": "O at 1.84, 1.85, 1.86 and 1.88 Å; nearest metal Zn at 3.12 Å", "from_the_defect_Å": 4.6, "in_the_perfect_film": "O at 1.84, 1.84, 1.87 and 1.87 Å; nearest metal Zn at 3.05 Å", "moved_from_there_Å": 0.06, "spin_in_s,_p_and_d": {"r²SCAN": "0.007 0.003 0.000", "LAK": "0.006 0.003 0.000", "HSE06": "0.007 0.004 0.000"}, "isotropic_coupling_MHz": {"r²SCAN": 139, "LAK": 126, "HSE06": 129}, "principal_values_MHz": {"r²SCAN": [136, 137, 144], "LAK": [123, 124, 131], "HSE06": [126, 127, 135]}}, {"nucleus": "¹¹⁵In of atom 6", "neighbours": "O at 2.06, 2.12, 2.15, 2.20 and 2.31 Å; nearest metal In at 3.27 Å", "from_the_defect_Å": 4.99, "in_the_perfect_film": "O at 2.07, 2.12, 2.14, 2.18 and 2.34 Å; nearest metal Ga at 3.28 Å", "moved_from_there_Å": 0.03, "spin_in_s,_p_and_d": {"r²SCAN": "0.008 0.002 0.000", "LAK": "0.007 0.001 0.000", "HSE06": "0.008 0.002 0.000"}, "isotropic_coupling_MHz": {"r²SCAN": 253, "LAK": 207, "HSE06": 233}, "principal_values_MHz": {"r²SCAN": [251, 251, 257], "LAK": [204, 205, 211], "HSE06": [230, 231, 238]}}], "ESR_pattern's_standard_deviation_mT": {"whole": {"r²SCAN": 476.1, "LAK": 492.4, "HSE06": 538.2}, "without_the_nucleus_that_adds_most": {"r²SCAN": 35.2, "LAK": 27.9, "HSE06": 29.4}}, "run_times": ["r²SCAN single point with spin, and hyperfine couplings, in VASP (167 atoms): 3,958 s on 16 vCPUs (Intel Xeon).", "LAK single point with spin, and hyperfine couplings, in VASP (167 atoms): 2,396 s on 16 vCPUs (AMD EPYC).", "HSE06 single point with spin, and hyperfine couplings, in VASP (167 atoms): 4,697 s on 32 vCPUs (AMD EPYC)."]}